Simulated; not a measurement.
{"formula": "Mg2Si", "space_group": "Fm-3m", "property": "Seebeck coefficient against doping and temperature", "of": {"carriers": "holes"}, "method": {"name": "Boltzmann equation at a constant relaxation time, on HSE06's bands with spin–orbit coupling, as our own script fitted them to its levels and r²SCAN's", "program": "The DFT code and BoltzTraP2 26.3.1", "known_error": "In our tests on 16 doped crystals with gaps under 1 eV in r²SCAN, it missed 66 measured coefficients by 20 μV/K in the median, and nine in ten by under 70."}, "notes": ["BoltzTraP2 interpolated the bands from 242 k-points that symmetry leaves distinct, and misses further points near the edges by about 2 meV.", "The undoped values hang on the gap, and the coefficient above all on the assumption that electrons and holes have the same relaxation time. At 300 K they hold only for a perfect crystal, since a real one's defects can outnumber so few carriers. At 300 K the coefficient can be tens of μV/K off, since the sums count no state over 18 kT from the Fermi level.", "Each mass is that of one parabolic band with as many holes and the same conductivity or Seebeck coefficient. Those are of the holes alone, and count the undoped crystal's own among them.", "While one sign of carrier conducts, the coefficient depends on how the relaxation time changes with energy, and not on its length. The second set of values has scattering in proportion to the density of states, which in doped crystals missed measurements by more, nearly always falling short, and sometimes had the wrong sign.", "The highest power factor is sought among the dopings of 10¹⁷ to 10²¹ per cm³ that give the coefficient the carriers' own sign, and leave the Fermi level within 0.5 eV of the gap.", "Doping only moves the Fermi level in the static crystal's bands, which is crude at 10²¹ per cm³. Phonon drag and polarons are left out, and whether the crystal can be so doped or so heated isn't calculated."], "caution": "The crystal's structure or ground state is in some doubt; see the notes after the results.", "structure": {"cell": {"a": 6.338}, "sites": [["Mg", "8c", 0.25, 0.25, 0.25], ["Si", "4a", 0, 0, 0]], "relaxed_in": "r²SCAN", "starting_structure": "a measured one from the Crystallography Open Database"}, "values": {"net_doping_per_cm3": [1e+18, 1e+19, 1e+20, 1e+21], "seebeck_coefficient_microvolt_per_K": {"300 K": [559, 362, 175, 46], "600 K": [480, 444, 252, 88], "900 K": [26, 336, 298, 122]}, "seebeck_coefficient_with_scattering_by_density_of_states_microvolt_per_K": {"300 K": [500, 307, 138, 31], "600 K": [185, 395, 212, 61], "900 K": [-190, 127, 253, 88]}, "conductivity_over_relaxation_time_1e18_per_ohm_m_s": {"300 K": [0.072, 0.72, 7.2, 67], "600 K": [0.088, 0.7, 7.0, 66], "900 K": [0.63, 0.91, 6.8, 65]}, "undoped_seebeck_coefficient_microvolt_per_K": {"300 K": -132, "600 K": -41, "900 K": -29}, "undoped_seebeck_coefficient_with_scattering_by_density_of_states_microvolt_per_K": {"300 K": -706, "600 K": -345, "900 K": -219}, "undoped_conductivity_over_relaxation_time_1e18_per_ohm_m_s": {"300 K": 9e-05, "600 K": 0.056, "900 K": 0.63}, "undoped_carriers_of_each_sign_per_cm3": {"300 K": 520000000000000.0, "600 K": 3.4e+17, "900 K": 4e+18}, "fermi_level_below_the_valence_band_top_eV": {"300 K": [-0.1, -0.04, 0.04, 0.22], "600 K": [-0.25, -0.13, 0.0, 0.22], "900 K": [-0.31, -0.24, -0.06, 0.2]}, "conductivity_mass_in_electron_masses": {"300 K": [0.39, 0.39, 0.39, 0.42], "600 K": [0.4, 0.4, 0.4, 0.42], "900 K": [0.41, 0.41, 0.41, 0.43]}, "seebeck_mass_in_electron_masses": {"300 K": [1.7, 1.7, 1.7, 1.6], "600 K": [1.6, 1.6, 1.6, 1.5], "900 K": [1.6, 1.6, 1.6, 1.5]}, "highest_power_factor_over_relaxation_time_1e10_W_per_m_K2_s": {"300 K": 23, "600 K": 57, "900 K": 99}, "doping_at_that_power_factor_per_cm3": {"300 K": 2e+20, "600 K": 4e+20, "900 K": 7e+20}, "seebeck_coefficient_at_that_power_factor_microvolt_per_K": {"300 K": 144, "600 K": 142, "900 K": 143}, "gap_of_these_bands_eV": 0.55}, "ground_state": {"method": "r²SCAN", "program": "dft", "energy_above_hull_meV_per_atom": 0, "magnetic_order": "none"}, "notes_on_the_results": {"notes": ["The bands are r²SCAN's, corrected by a fit to HSE06's own levels at 58 k-points. Near the edges the fit misses a point that is left out of it by about 1 meV, on average.", "The bands have a gap of 0.55 eV, against a gap of 0.43 eV in r²SCAN with spin–orbit coupling.", "Within 0.3 eV of their top, the valence bands have maxima at Γ (one valley, shared by 2 bands) and at Γ (one valley, 0.04 eV lower).", "The undoped crystal's own electrons and holes change the coefficient by 10 μV/K or more up to 10¹⁸ per cm³ at 600 K and up to 10¹⁹ at 900 K, and the second set's often at heavier doping and lower temperature too. Those values hang on the gap, and on giving electrons and holes the same relaxation time.", "The remaining notes are on the crystal's structure and ground state.", "In r²SCAN, a gap as narrow as this crystal's is often half the real one, or less."]}, "run_times": {"this_property": ["r²SCAN+SOC single point with band energies, 6 runs (3 atoms, 7×7×7 k-mesh): from 4 s (bands at 6 k-points) to 17 s (bands at 109 k-points) on 4 vCPUs, summing to 68 s.", "Gaussian-process model of a hybrid's correction to the bands, 3 runs: 1 to 2 s each on 4 vCPUs (AMD EPYC), summing to 5 s.", "HSE06+SOC single point with band energies, 2 runs (3 atoms, 5×5×5 k-mesh, light settings): 66 s (bands at 20 k-points) and 93 s (bands at 28 k-points) on 16 vCPUs (AMD EPYC).", "BoltzTraP2, band interpolation and Boltzmann transport (3 atoms, 5 bands, 242 irreducible k-points): 19 s on 4 vCPUs (AMD EPYC).", "BoltzTraP2, band interpolation and search for valleys (3 atoms, 5 bands, 242 irreducible k-points): 27 s on 4 vCPUs (AMD EPYC).", "Together these used 50 vCPU-minutes."]}}